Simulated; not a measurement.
{"series": "Responses to fields and strains: Fluorite oxides with 3 La on cation sites and 3 V on cation sites, in a cell of 32 formula units, stress-free", "what_changes": "the host", "about": "These values are gathered from the members' own records, and the series may have further members that aren't given here. A pair of members is compared in the methods that have both. The methods disagree on it if two put it in opposite orders, each by more than any stated margin, and it's otherwise too close to tell if one is within that margin. Signs are counted likewise. A percentage is null where the mean size is within the margin. Agreement between methods doesn't show that they're right.", "quantities": [{"quantity": "the polar phase's mean static permittivity", "methods_and_checks": ["DFT, for one domain at 0 K, from structures that the learned potential PET-MAD proposed. Each functional has its own relaxations. Against measurements, the static permittivity of stress-free cells in r²SCAN+rVV10 had errors of −31 to +145% (8 values) in HfO2 and its alloys and −11 to +27% (6 values) in ZrO2 and its alloys."], "members": [{"member": "Hf0.5Zr0.5O2", "note": "In r²SCAN+rVV10, r²SCAN and PBEsol the polar cell lies 29 to 36% of the way from the pure phase to the tetragonal phase, so its piezoelectric constants can be far from an undistorted one's.", "r²SCAN+rVV10": 31.7, "r²SCAN": 35.2, "PBEsol": 33.7, "LDA": 29.9}, {"member": "HfO2", "note": "In r²SCAN+rVV10 and PBEsol the polar cell lies 25% of the way from the pure phase to the tetragonal phase, so its piezoelectric constants can be far from an undistorted one's.", "r²SCAN+rVV10": 29.2, "PBEsol": 30.7, "LDA": 29.3}, {"member": "ZrO2", "note": "In r²SCAN+rVV10, r²SCAN and PBEsol the polar cell lies 26 to 34% of the way from the pure phase to the tetragonal phase, so its piezoelectric constants can be far from an undistorted one's.", "r²SCAN+rVV10": 33.5, "r²SCAN": 36.0, "PBEsol": 34.5, "LDA": 30.9}], "agreement": {"margin": 0.3, "all methods": {"on_each_member's_sign": {"agree": 3, "disagree": 0}, "on_each_pair's_order": {"agree": 3, "disagree": 0}}, "PBEsol against r²SCAN+rVV10": {"on_each_member's_sign": {"agree": 3, "disagree": 0}, "on_each_pair's_order": {"agree": 3, "disagree": 0}, "mean_difference": 1.5, "mean_absolute_difference_as_percent_of_the_mean_size": 4.8, "mean_absolute_difference_in_changes_between_members_as_percent_of_their_mean_size": 23.3}, "LDA against r²SCAN+rVV10": {"on_each_member's_sign": {"agree": 3, "disagree": 0}, "on_each_pair's_order": {"agree": 3, "disagree": 0}, "mean_difference": -1.43, "mean_absolute_difference_as_percent_of_the_mean_size": 4.8, "mean_absolute_difference_in_changes_between_members_as_percent_of_their_mean_size": 62.8}, "r²SCAN against r²SCAN+rVV10": {"on_each_member's_sign": {"agree": 2, "disagree": 0}, "on_each_pair's_order": {"agree": 1, "disagree": 0}, "mean_difference": 3.0, "mean_absolute_difference_as_percent_of_the_mean_size": 9.2, "mean_absolute_difference_in_changes_between_members_as_percent_of_their_mean_size": 55.6}}}, {"quantity": "the polar phase's e33, in C/m²", "methods_and_checks": ["DFT, for one domain at 0 K, from structures that the learned potential PET-MAD proposed. Each functional has its own relaxations. Signs are for an axis along the polarisation, as counted from the fluorite structure. This quantity wasn't checked against measurements in HfO2 or ZrO2."], "members": [{"member": "Hf0.5Zr0.5O2", "note": "In r²SCAN+rVV10, r²SCAN and PBEsol the polar cell lies 29 to 36% of the way from the pure phase to the tetragonal phase, so its piezoelectric constants can be far from an undistorted one's.", "r²SCAN+rVV10": -2.05, "r²SCAN": -3.02, "PBEsol": -2.25, "LDA": -1.68}, {"member": "HfO2", "note": "In r²SCAN+rVV10 and PBEsol the polar cell lies 25% of the way from the pure phase to the tetragonal phase, so its piezoelectric constants can be far from an undistorted one's.", "r²SCAN+rVV10": -2.35, "PBEsol": -2.23, "LDA": -2.68}, {"member": "ZrO2", "note": "In r²SCAN+rVV10, r²SCAN and PBEsol the polar cell lies 26 to 34% of the way from the pure phase to the tetragonal phase, so its piezoelectric constants can be far from an undistorted one's.", "r²SCAN+rVV10": -1.69, "r²SCAN": -1.89, "PBEsol": -1.57, "LDA": -1.61}], "agreement": {"margin": 0.015, "all methods": {"on_each_member's_sign": {"agree": 3, "disagree": 0}, "on_each_pair's_order": {"agree": 2, "disagree": 1}}, "PBEsol against r²SCAN+rVV10": {"on_each_member's_sign": {"agree": 3, "disagree": 0}, "on_each_pair's_order": {"agree": 2, "disagree": 1}, "mean_difference": 0.0133, "mean_absolute_difference_as_percent_of_the_mean_size": 7.2, "mean_absolute_difference_in_changes_between_members_as_percent_of_their_mean_size": 48.5}, "LDA against r²SCAN+rVV10": {"on_each_member's_sign": {"agree": 3, "disagree": 0}, "on_each_pair's_order": {"agree": 3, "disagree": 0}, "mean_difference": 0.04, "mean_absolute_difference_as_percent_of_the_mean_size": 12.8, "mean_absolute_difference_in_changes_between_members_as_percent_of_their_mean_size": 106.1}, "r²SCAN against r²SCAN+rVV10": {"on_each_member's_sign": {"agree": 2, "disagree": 0}, "on_each_pair's_order": {"agree": 1, "disagree": 0}, "mean_difference": -0.585, "mean_absolute_difference_as_percent_of_the_mean_size": 31.3, "mean_absolute_difference_in_changes_between_members_as_percent_of_their_mean_size": 213.9}}}, {"quantity": "the polar phase's d33 with its plane clamped, in pm/V", "methods_and_checks": ["DFT, for one domain at 0 K, from structures that the learned potential PET-MAD proposed. Each functional has its own relaxations. Signs are for an axis along the polarisation, as counted from the fluorite structure. This quantity wasn't checked against measurements in HfO2 or ZrO2."], "members": [{"member": "Hf0.5Zr0.5O2", "note": "In r²SCAN+rVV10, r²SCAN and PBEsol the polar cell lies 29 to 36% of the way from the pure phase to the tetragonal phase, so its piezoelectric constants can be far from an undistorted one's. The polar phase's softest strain has a modulus of 21 GPa in r²SCAN+rVV10, 4 GPa in r²SCAN, 13 GPa in PBEsol and 47 GPa in LDA, so the constants d that involve it are uncertain.", "r²SCAN+rVV10": -10.62, "r²SCAN": -27.8, "PBEsol": -15.03, "LDA": -5.19}, {"member": "HfO2", "note": "In r²SCAN+rVV10 and PBEsol the polar cell lies 25% of the way from the pure phase to the tetragonal phase, so its piezoelectric constants can be far from an undistorted one's.", "r²SCAN+rVV10": -9.85, "PBEsol": -10.27, "LDA": -9.02}, {"member": "ZrO2", "note": "In r²SCAN+rVV10, r²SCAN and PBEsol the polar cell lies 26 to 34% of the way from the pure phase to the tetragonal phase, so its piezoelectric constants can be far from an undistorted one's. The polar phase's softest strain has a modulus of 30 GPa in r²SCAN+rVV10, 16 GPa in r²SCAN, 30 GPa in PBEsol and 46 GPa in LDA, so the constants d that involve it are uncertain.", "r²SCAN+rVV10": -6.93, "r²SCAN": -11.22, "PBEsol": -6.3, "LDA": -5.3}], "agreement": {"margin": 0.05, "all methods": {"on_each_member's_sign": {"agree": 3, "disagree": 0}, "on_each_pair's_order": {"agree": 1, "disagree": 2}}, "PBEsol against r²SCAN+rVV10": {"on_each_member's_sign": {"agree": 3, "disagree": 0}, "on_each_pair's_order": {"agree": 3, "disagree": 0}, "mean_difference": -1.4, "mean_absolute_difference_as_percent_of_the_mean_size": 19.9, "mean_absolute_difference_in_changes_between_members_as_percent_of_their_mean_size": 136.6}, "LDA against r²SCAN+rVV10": {"on_each_member's_sign": {"agree": 3, "disagree": 0}, "on_each_pair's_order": {"agree": 1, "disagree": 2}, "mean_difference": 2.63, "mean_absolute_difference_as_percent_of_the_mean_size": 28.8, "mean_absolute_difference_in_changes_between_members_as_percent_of_their_mean_size": 124.7}, "r²SCAN against r²SCAN+rVV10": {"on_each_member's_sign": {"agree": 2, "disagree": 0}, "on_each_pair's_order": {"agree": 1, "disagree": 0}, "mean_difference": -10.7, "mean_absolute_difference_as_percent_of_the_mean_size": 122.3, "mean_absolute_difference_in_changes_between_members_as_percent_of_their_mean_size": 349.3}}}, {"quantity": "the tetragonal phase's mean static permittivity", "methods_and_checks": ["DFT, for one domain at 0 K, from structures that the learned potential PET-MAD proposed. Each functional has its own relaxations. Against measurements, the static permittivity of stress-free cells in r²SCAN+rVV10 had errors of −31 to +145% (8 values) in HfO2 and its alloys and −11 to +27% (6 values) in ZrO2 and its alloys."], "members": [{"member": "Hf0.5Zr0.5O2", "note": "In every method the tetragonal cell has distorted with the cell's own period, and only 50 to 62% of the Hf and Zr that could have eight bonds keep them. That can halve its permittivity.", "r²SCAN+rVV10": 34.7, "r²SCAN": 36.2, "PBEsol": 36.4, "LDA": 33.4, "HSE06": 33.8}, {"member": "HfO2", "note": "In every method the tetragonal cell has distorted with the cell's own period, and only 42 to 62% of the Hf and Zr that could have eight bonds keep them. That can halve its permittivity.", "r²SCAN+rVV10": 33.6, "r²SCAN": 33.5, "PBEsol": 36.7, "LDA": 32.7, "HSE06": 31.8}, {"member": "ZrO2", "note": "In every method the tetragonal cell has distorted with the cell's own period, and only 58 to 73% of the Hf and Zr that could have eight bonds keep them. That can halve its permittivity.", "r²SCAN+rVV10": 34.8, "r²SCAN": 36.0, "PBEsol": 36.7, "LDA": 33.6, "HSE06": 34.8}], "agreement": {"margin": 0.3, "all methods": {"on_each_member's_sign": {"agree": 3, "disagree": 0}, "on_each_pair's_order": {"agree": 0, "disagree": 0, "too_close_to_tell": 3}}, "r²SCAN against r²SCAN+rVV10": {"on_each_member's_sign": {"agree": 3, "disagree": 0}, "on_each_pair's_order": {"agree": 2, "disagree": 0, "too_close_to_tell": 1}, "mean_difference": 0.867, "mean_absolute_difference_as_percent_of_the_mean_size": 2.7, "mean_absolute_difference_in_changes_between_members_as_percent_of_their_mean_size": 133.3}, "PBEsol against r²SCAN+rVV10": {"on_each_member's_sign": {"agree": 3, "disagree": 0}, "on_each_pair's_order": {"agree": 0, "disagree": 0, "too_close_to_tell": 3}, "mean_difference": 2.23, "mean_absolute_difference_as_percent_of_the_mean_size": 6.5, "mean_absolute_difference_in_changes_between_members_as_percent_of_their_mean_size": 116.7}, "LDA against r²SCAN+rVV10": {"on_each_member's_sign": {"agree": 3, "disagree": 0}, "on_each_pair's_order": {"agree": 2, "disagree": 0, "too_close_to_tell": 1}, "mean_difference": -1.13, "mean_absolute_difference_as_percent_of_the_mean_size": 3.3, "mean_absolute_difference_in_changes_between_members_as_percent_of_their_mean_size": 33.3}, "HSE06 against r²SCAN+rVV10": {"on_each_member's_sign": {"agree": 3, "disagree": 0}, "on_each_pair's_order": {"agree": 2, "disagree": 0, "too_close_to_tell": 1}, "mean_difference": -0.9, "mean_absolute_difference_as_percent_of_the_mean_size": 2.6, "mean_absolute_difference_in_changes_between_members_as_percent_of_their_mean_size": 150.0}}}, {"quantity": "the monoclinic phase's mean static permittivity", "methods_and_checks": ["DFT, for one domain at 0 K, from structures that the learned potential PET-MAD proposed. Each functional has its own relaxations. Against measurements, the static permittivity of stress-free cells in r²SCAN+rVV10 had errors of −31 to +145% (8 values) in HfO2 and its alloys and −11 to +27% (6 values) in ZrO2 and its alloys."], "members": [{"member": "Hf0.5Zr0.5O2", "r²SCAN+rVV10": 24.4, "r²SCAN": 24.4, "PBEsol": 24.7, "LDA": 24.4, "HSE06": 23.2}, {"member": "HfO2", "r²SCAN+rVV10": 23.7, "r²SCAN": 23.8, "PBEsol": 24.1, "LDA": 23.9, "HSE06": 22.7}, {"member": "ZrO2", "r²SCAN+rVV10": 25.5, "r²SCAN": 25.2, "PBEsol": 25.6, "LDA": 25.4, "HSE06": 23.9}], "agreement": {"margin": 0.2, "all methods": {"on_each_member's_sign": {"agree": 3, "disagree": 0}, "on_each_pair's_order": {"agree": 3, "disagree": 0}}, "r²SCAN against r²SCAN+rVV10": {"on_each_member's_sign": {"agree": 3, "disagree": 0}, "on_each_pair's_order": {"agree": 3, "disagree": 0}, "mean_difference": -0.0667, "mean_absolute_difference_as_percent_of_the_mean_size": 0.5, "mean_absolute_difference_in_changes_between_members_as_percent_of_their_mean_size": 22.2}, "PBEsol against r²SCAN+rVV10": {"on_each_member's_sign": {"agree": 3, "disagree": 0}, "on_each_pair's_order": {"agree": 3, "disagree": 0}, "mean_difference": 0.267, "mean_absolute_difference_as_percent_of_the_mean_size": 1.1, "mean_absolute_difference_in_changes_between_members_as_percent_of_their_mean_size": 16.7}, "LDA against r²SCAN+rVV10": {"on_each_member's_sign": {"agree": 3, "disagree": 0}, "on_each_pair's_order": {"agree": 3, "disagree": 0}, "mean_difference": 0.0333, "mean_absolute_difference_as_percent_of_the_mean_size": 0.4, "mean_absolute_difference_in_changes_between_members_as_percent_of_their_mean_size": 16.7}, "HSE06 against r²SCAN+rVV10": {"on_each_member's_sign": {"agree": 3, "disagree": 0}, "on_each_pair's_order": {"agree": 3, "disagree": 0}, "mean_difference": -1.27, "mean_absolute_difference_as_percent_of_the_mean_size": 5.2, "mean_absolute_difference_in_changes_between_members_as_percent_of_their_mean_size": 33.3}}}]}